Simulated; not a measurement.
{"formula": "Ti2Ni2IrPdAl2", "space_group": "P-4m2", "property": "magnetic ground state among collinear orders", "method": {"name": "r²SCAN", "program": "dft", "known_error": "On metals of V to Ni other than oxides and halides in our tests, it told rightly whether a magnet has a net moment or is an antiferromagnet in 82 of 96, made strong magnets' net moments 14% too large on average, and gave moments to 13 of 22 that have no magnetic order. Its competing phases and elements may have used any of our builds. Put on one zero, their energies agreed within 0.13 meV per atom in nine of ten, but about one magnetic run in fifty ended in another state."}, "notes": ["The moments are spins alone, and a site's is that within a sphere whose radius is about 0.4 of its atom's shortest bond.", "A label such as Ni1 counts that element's sites, in the structure's order.", "The values with spin–orbit coupling rest on a further run, with no atom moved and the spins started along c. All the others leave it out.", "Plain r²SCAN's moments in the antiferromagnetic metals that we tested were about right where the measured ones are large, but 1 to 2 μB too high where those are about 2 μB or less. Plain r²SCAN also gives moments, small or large, to many metals that have no magnetic order."], "caution": "Some of these results are doubtful; see the notes after them.", "structure": {"cell": {"a": 4.237, "c": 6.091}, "sites": [["Ti", "2g", 0, 0.5, 0.245], ["Ni", "1a", 0, 0, 0], ["Ni", "1c", 0.5, 0.5, 0.5], ["Ir", "1b", 0.5, 0.5, 0], ["Pd", "1d", 0, 0, 0.5], ["Al", "2g", 0, 0.5, 0.7485]], "relaxed_in": "r²SCAN", "starting_structure": "a calculated one from the Open Quantum Materials Database"}, "values": {"magnetic_order": "antiferromagnetic", "kind_of_order_is_decided_in_this_method": true, "net_moment_μB_per_formula_unit": 0.0, "site_moments_μB": {"Ti": [0.05, -0.05], "Ni1": [0.46, -0.46], "Ni2": [0.44, -0.44], "Ir": [0.03, -0.03]}, "with_spin_orbit": {"sizes_of_spin_moments_μB": {"Ni": 0.45}}, "without_it_on_the_same_k_points": {"sizes_of_spin_moments_μB": {"Ni": 0.45}}, "list_of_orders": [{"order": "the ground state's order (spins opposed in half of the Ni1–Ni2 pairs at 4.25 Å, all of the Ni1–Ni1 pairs at 5.99 Å and all of the Ni2–Ni2 pairs at 5.99 Å)", "energy_meV_per_magnetic_atom": -7.7}, {"order": "spins opposed in half of the Ni1–Ni2 pairs at 4.25 Å, none of the Ni1–Ni1 pairs at 5.99 Å and none of the Ni2–Ni2 pairs at 5.99 Å", "energy_meV_per_magnetic_atom": -6.4}, {"order": "no moments", "energy_meV_per_magnetic_atom": 0}]}, "ground_state": {"method": "r²SCAN", "program": "dft", "energy_above_hull_meV_per_atom": 29}, "notes_on_the_results": {"notes": ["By their coarse meshes of k-points, the list's energies can be several meV off.", "Spins are opposed in half of the Ni1–Ni1 pairs at 4.24 Å and in half of the Ni2–Ni2 pairs at 4.24 Å. The spins form alternating (101) layers, 3.5 Å apart. Only some starts reach its moments, and DFT often gives such a metal moments that the real one lacks, so this one's may not be real.", "This is the lowest state found from ten collinear starts. The list's distances and energies, per Ni, are from rougher runs with fewer k-points, on the structure relaxed from parallel spins. With the two compared states relaxed and with the full k-points, this state lies 9.6 meV per Ni below the state without moments."]}}